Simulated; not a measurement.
{"series": "added HX (1.7 per nm², or 2/9 for each (1×1) cell of the unreconstructed face), on Si(111), with one H on each top Si atom", "what_changes": "the halogen X", "about": "These values are gathered from the members' own records, and the series may have further members that aren't given here. A pair of members is compared in the methods that have both. The methods disagree on it if two put it in opposite orders, each by more than any stated margin, and it's otherwise too close to tell if one is within that margin. Signs are counted likewise. A percentage is null where the mean size is within the margin. Agreement between methods doesn't show that they're right.", "quantities": [{"quantity": "the mean energy of HX(g) → HX(surface, split or whole), in eV", "methods_and_checks": ["r²SCAN+rVV10, on the lowest structures that a search on learned potentials and DFT's relaxations found. A mean or a change counts from the starting surface. RPBE, rev-vdW-DF2 and HSE06 are single points on the r²SCAN+rVV10 structures and lattice, and of those only rev-vdW-DF2 has dispersion. The cell keeps the untreated lattice, so a modified layer can be strained. Energies have no zero-point, thermal or spin–orbit terms, and none is a barrier. Against measurements, r²SCAN+rVV10 overbound atoms on metals by a mean 12% of their bonds (28% for halogens), where RPBE erred by 5%, and its shifts of levels were off by 38%. Both missed our marks. No binding energy was checked on a semiconductor."], "members": [{"member": "F", "note": "Back bonds broken in the cell: 3. Added atoms that lie beneath a neighbour: 0. Atoms other than H, N, O, S and halogens that lie over 1.2 Å from the starting places that they best match: 1 Si (up to 7.0 Å; 1 lifted by over 1.5 Å, and at most 2.3). Still whole: 0 of the 2 HF. New bonds among the surface's own atoms: 1 Si–Si.", "r²SCAN+rVV10": -0.91, "RPBE": -0.54, "rev-vdW-DF2": -0.81, "HSE06": -0.72}, {"member": "Cl", "note": "Back bonds broken in the cell: 3. Added atoms that lie beneath a neighbour: 0. Atoms other than H, N, O, S and halogens that lie over 1.2 Å from the starting places that they best match: 1 Si (up to 7.0 Å; 1 lifted by over 1.5 Å, and at most 2.3). Still whole: 0 of the 2 HCl. New bonds among the surface's own atoms: 1 Si–Si.", "r²SCAN+rVV10": -0.49, "RPBE": -0.1, "rev-vdW-DF2": -0.44, "HSE06": -0.31}], "agreement": {"margin": 0.03, "all methods": {"on_each_member's_sign": {"agree": 2, "disagree": 0}, "on_each_pair's_order": {"agree": 1, "disagree": 0}}, "RPBE against r²SCAN+rVV10": {"on_each_member's_sign": {"agree": 2, "disagree": 0}, "on_each_pair's_order": {"agree": 1, "disagree": 0}, "mean_difference": 0.38, "mean_absolute_difference_as_percent_of_the_mean_size": 54.3, "mean_absolute_difference_in_changes_between_members_as_percent_of_their_mean_size": 4.8}, "rev-vdW-DF2 against r²SCAN+rVV10": {"on_each_member's_sign": {"agree": 2, "disagree": 0}, "on_each_pair's_order": {"agree": 1, "disagree": 0}, "mean_difference": 0.075, "mean_absolute_difference_as_percent_of_the_mean_size": 10.7, "mean_absolute_difference_in_changes_between_members_as_percent_of_their_mean_size": 11.9}, "HSE06 against r²SCAN+rVV10": {"on_each_member's_sign": {"agree": 2, "disagree": 0}, "on_each_pair's_order": {"agree": 1, "disagree": 0}, "mean_difference": 0.185, "mean_absolute_difference_as_percent_of_the_mean_size": 26.4, "mean_absolute_difference_in_changes_between_members_as_percent_of_their_mean_size": 2.4}}}, {"quantity": "the rise of the vacuum level over the slab's inside, in eV", "methods_and_checks": ["r²SCAN+rVV10, on the lowest structures that a search on learned potentials and DFT's relaxations found. A mean or a change counts from the starting surface. RPBE, rev-vdW-DF2 and HSE06 are single points on the r²SCAN+rVV10 structures and lattice, and of those only rev-vdW-DF2 has dispersion. The cell keeps the untreated lattice, so a modified layer can be strained. Energies have no zero-point, thermal or spin–orbit terms, and none is a barrier. Against measurements, r²SCAN+rVV10 overbound atoms on metals by a mean 12% of their bonds (28% for halogens), where RPBE erred by 5%, and its shifts of levels were off by 38%. Both missed our marks. No binding energy was checked on a semiconductor. A rebuilt layer's shift of levels depends on the structure that its search ended in, which all the methods share. In 76 such layers a second search moved it by a mean 22% (0.24 eV) in r²SCAN+rVV10, and by up to 2 eV, with a change of sign. It moved 78 plain overlayers' shifts by a mean 4%, and seven of those by 0.05 to 0.5 eV."], "members": [{"member": "F", "r²SCAN+rVV10": 0.26, "RPBE": 0.25, "rev-vdW-DF2": 0.25, "HSE06": 0.29}, {"member": "Cl", "r²SCAN+rVV10": 0.27, "RPBE": 0.27, "rev-vdW-DF2": 0.27, "HSE06": 0.3}], "agreement": {"margin": 0.03, "all methods": {"on_each_member's_sign": {"agree": 2, "disagree": 0}, "on_each_pair's_order": {"agree": 0, "disagree": 0, "too_close_to_tell": 1}}, "RPBE against r²SCAN+rVV10": {"on_each_member's_sign": {"agree": 2, "disagree": 0}, "on_each_pair's_order": {"agree": 0, "disagree": 0, "too_close_to_tell": 1}, "mean_difference": -0.005, "mean_absolute_difference_as_percent_of_the_mean_size": 1.9, "mean_absolute_difference_in_changes_between_members_as_percent_of_their_mean_size": null}, "rev-vdW-DF2 against r²SCAN+rVV10": {"on_each_member's_sign": {"agree": 2, "disagree": 0}, "on_each_pair's_order": {"agree": 0, "disagree": 0, "too_close_to_tell": 1}, "mean_difference": -0.005, "mean_absolute_difference_as_percent_of_the_mean_size": 1.9, "mean_absolute_difference_in_changes_between_members_as_percent_of_their_mean_size": null}, "HSE06 against r²SCAN+rVV10": {"on_each_member's_sign": {"agree": 2, "disagree": 0}, "on_each_pair's_order": {"agree": 0, "disagree": 0, "too_close_to_tell": 1}, "mean_difference": 0.03, "mean_absolute_difference_as_percent_of_the_mean_size": 11.3, "mean_absolute_difference_in_changes_between_members_as_percent_of_their_mean_size": null}}}, {"quantity": "the energy to take off SiHX₂(g), in eV", "methods_and_checks": ["r²SCAN+rVV10. Each value is one local removal from the lowest structure that a search found, with ligands from within 5 Å. What stays behind was only relaxed, so a value is an upper bound, and can jump by several eV between members with the atom that was within reach and how well its hole heals. All the methods share those structures, so their agreement doesn't make such a jump a trend in etching. None has been checked against a measurement. RPBE, rev-vdW-DF2 and HSE06 are single points on the r²SCAN+rVV10 structures and lattice, and of those only rev-vdW-DF2 has dispersion. The cell keeps the untreated lattice, so a modified layer can be strained. Energies have no zero-point, thermal or spin–orbit terms, and none is a barrier."], "members": [{"member": "F", "note": "Bonds cut: 1 Si–Si. It had 3 of its 3 ligands already. With the rest in its lowest known form it would be 2.75 eV in r²SCAN+rVV10.", "r²SCAN+rVV10": 3.09, "RPBE": 2.61, "rev-vdW-DF2": 3.07, "HSE06": 2.95}, {"member": "Cl", "note": "Bonds cut: 1 Si–Si. It had 3 of its 3 ligands already. With the rest in its lowest known form it would be 2.65 eV in r²SCAN+rVV10.", "r²SCAN+rVV10": 2.99, "RPBE": 2.31, "rev-vdW-DF2": 3.02, "HSE06": 2.75}], "agreement": {"margin": 0.03, "all methods": {"on_each_member's_sign": {"agree": 2, "disagree": 0}, "on_each_pair's_order": {"agree": 1, "disagree": 0}}, "RPBE against r²SCAN+rVV10": {"on_each_member's_sign": {"agree": 2, "disagree": 0}, "on_each_pair's_order": {"agree": 1, "disagree": 0}, "mean_difference": -0.58, "mean_absolute_difference_as_percent_of_the_mean_size": 19.1, "mean_absolute_difference_in_changes_between_members_as_percent_of_their_mean_size": 200.0}, "rev-vdW-DF2 against r²SCAN+rVV10": {"on_each_member's_sign": {"agree": 2, "disagree": 0}, "on_each_pair's_order": {"agree": 1, "disagree": 0}, "mean_difference": 0.005, "mean_absolute_difference_as_percent_of_the_mean_size": 0.8, "mean_absolute_difference_in_changes_between_members_as_percent_of_their_mean_size": 50.0}, "HSE06 against r²SCAN+rVV10": {"on_each_member's_sign": {"agree": 2, "disagree": 0}, "on_each_pair's_order": {"agree": 1, "disagree": 0}, "mean_difference": -0.19, "mean_absolute_difference_as_percent_of_the_mean_size": 6.2, "mean_absolute_difference_in_changes_between_members_as_percent_of_their_mean_size": 100.0}}}, {"quantity": "the energy to take off SiX₂(g), in eV", "methods_and_checks": ["r²SCAN+rVV10. Each value is one local removal from the lowest structure that a search found, with ligands from within 5 Å. What stays behind was only relaxed, so a value is an upper bound, and can jump by several eV between members with the atom that was within reach and how well its hole heals. All the methods share those structures, so their agreement doesn't make such a jump a trend in etching. None has been checked against a measurement. RPBE, rev-vdW-DF2 and HSE06 are single points on the r²SCAN+rVV10 structures and lattice, and of those only rev-vdW-DF2 has dispersion. The cell keeps the untreated lattice, so a modified layer can be strained. Energies have no zero-point, thermal or spin–orbit terms, and none is a barrier."], "members": [{"member": "F", "note": "Bonds cut: 1 Si–Si and 1 Si–H. It had 2 of its 2 ligands already.", "r²SCAN+rVV10": 1.85, "RPBE": 1.18, "rev-vdW-DF2": 1.52, "HSE06": 1.52}, {"member": "Cl", "note": "Bonds cut: 1 Si–Si and 1 Si–H. It had 2 of its 2 ligands already.", "r²SCAN+rVV10": 1.96, "RPBE": 1.09, "rev-vdW-DF2": 1.68, "HSE06": 1.56}], "agreement": {"margin": 0.03, "all methods": {"on_each_member's_sign": {"agree": 2, "disagree": 0}, "on_each_pair's_order": {"agree": 0, "disagree": 1}}, "RPBE against r²SCAN+rVV10": {"on_each_member's_sign": {"agree": 2, "disagree": 0}, "on_each_pair's_order": {"agree": 0, "disagree": 1}, "mean_difference": -0.77, "mean_absolute_difference_as_percent_of_the_mean_size": 40.4, "mean_absolute_difference_in_changes_between_members_as_percent_of_their_mean_size": 181.8}, "rev-vdW-DF2 against r²SCAN+rVV10": {"on_each_member's_sign": {"agree": 2, "disagree": 0}, "on_each_pair's_order": {"agree": 1, "disagree": 0}, "mean_difference": -0.305, "mean_absolute_difference_as_percent_of_the_mean_size": 16.0, "mean_absolute_difference_in_changes_between_members_as_percent_of_their_mean_size": 45.5}, "HSE06 against r²SCAN+rVV10": {"on_each_member's_sign": {"agree": 2, "disagree": 0}, "on_each_pair's_order": {"agree": 1, "disagree": 0}, "mean_difference": -0.365, "mean_absolute_difference_as_percent_of_the_mean_size": 19.2, "mean_absolute_difference_in_changes_between_members_as_percent_of_their_mean_size": 63.6}}}]}